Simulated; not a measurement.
{"series": "Ions by the loss of CF3 from AlMeₙ(CF3), in the gas", "what_changes": "the number of Me ligands, n", "about": "These values are gathered from the members' own records, and the series may have further members that aren't given here. A pair of members is compared in the methods that have both. The methods disagree on it if two put it in opposite orders, each by more than any stated margin, and it's otherwise too close to tell if one is within that margin. Signs are counted likewise. A percentage is null where the mean size is within the margin. Agreement between methods doesn't show that they're right.", "quantities": [{"quantity": "the threshold at 0 K of dissociative attachment, with the electron on what is lost, in eV", "methods_and_checks": ["A threshold is the least energy that an electron has to bring for the parts at rest, with no barrier or resonance calculated, and a negative one means that the step gives out energy. Single points in PySCF, in a triple-zeta basis with diffuse functions (quadruple zeta for CCSD(T)), on ωB97X-D3(BJ) structures, with a shared spin–orbit shift and, unless the value is vertical, zero-point energy. A member may never have been made. Each ion has the lowest form that any start reached. Other isomers weren't searched for, and may lie lower. Thresholds of attachment aren't checked against measurements."], "members": [{"member": "e⁻ + Al(CF3) → Al + CF3⁻", "ωB97M-V": 1.37, "PBE0-D3(BJ)": 1.35, "r²SCAN-D4": 1.27, "B2GP-PLYP-D3(BJ)": 1.35, "CCSD(T)": 1.33}, {"member": "e⁻ + AlMe(CF3) → AlMe + CF3⁻", "ωB97M-V": -0.03, "PBE0-D3(BJ)": 0.37, "r²SCAN-D4": 0.46, "B2GP-PLYP-D3(BJ)": 0.19, "CCSD(T)": 0.06}, {"member": "e⁻ + AlMe2(CF3) → AlMe2 + CF3⁻", "ωB97M-V": 1.87, "PBE0-D3(BJ)": 1.82, "r²SCAN-D4": 1.75, "B2GP-PLYP-D3(BJ)": 1.83, "CCSD(T)": 1.83}], "agreement": {"margin": 0.05, "all methods": {"on_each_member's_sign": {"agree": 2, "disagree": 0, "too_close_to_tell": 1}, "on_each_pair's_order": {"agree": 3, "disagree": 0}}, "PBE0-D3(BJ) against ωB97M-V": {"on_each_member's_sign": {"agree": 2, "disagree": 0, "too_close_to_tell": 1}, "on_each_pair's_order": {"agree": 3, "disagree": 0}, "mean_difference": 0.11, "mean_absolute_difference_as_percent_of_the_mean_size": 14.4, "mean_absolute_difference_in_changes_between_members_as_percent_of_their_mean_size": 23.7}, "r²SCAN-D4 against ωB97M-V": {"on_each_member's_sign": {"agree": 2, "disagree": 0, "too_close_to_tell": 1}, "on_each_pair's_order": {"agree": 3, "disagree": 0}, "mean_difference": 0.09, "mean_absolute_difference_as_percent_of_the_mean_size": 21.7, "mean_absolute_difference_in_changes_between_members_as_percent_of_their_mean_size": 32.1}, "B2GP-PLYP-D3(BJ) against ωB97M-V": {"on_each_member's_sign": {"agree": 2, "disagree": 0, "too_close_to_tell": 1}, "on_each_pair's_order": {"agree": 3, "disagree": 0}, "mean_difference": 0.0533, "mean_absolute_difference_as_percent_of_the_mean_size": 8.6, "mean_absolute_difference_in_changes_between_members_as_percent_of_their_mean_size": 13.7}, "CCSD(T) against ωB97M-V": {"on_each_member's_sign": {"agree": 2, "disagree": 0, "too_close_to_tell": 1}, "on_each_pair's_order": {"agree": 3, "disagree": 0}, "mean_difference": 0.00333, "mean_absolute_difference_as_percent_of_the_mean_size": 5.2, "mean_absolute_difference_in_changes_between_members_as_percent_of_their_mean_size": 6.8}}}, {"quantity": "the threshold at 0 K of dissociative ionisation, in eV", "methods_and_checks": ["A threshold is the least energy that an electron has to bring for the parts at rest, with no barrier or resonance calculated, and a negative one means that the step gives out energy. Single points in PySCF, in a triple-zeta basis with diffuse functions (quadruple zeta for CCSD(T)), on ωB97X-D3(BJ) structures, with a shared spin–orbit shift and, unless the value is vertical, zero-point energy. A member may never have been made. Each ion has the lowest form that any start reached. Other isomers weren't searched for, and may lie lower. The check that follows covers only the members that are marked as within it. On 16 measured thresholds of dissociative ionisation (of halomethanes, three hydrides and three carbonyls), ωB97M-V is off by a mean of 0.25 eV (2.1%), which passes the limit of 3% that was set beforehand, as do its trends."], "members": [{"member": "e⁻ + Al(CF3) → Al⁺ + CF3 + 2 e⁻", "ωB97M-V": 8.87, "PBE0-D3(BJ)": 8.94, "r²SCAN-D4": 8.93, "B2GP-PLYP-D3(BJ)": 8.88, "CCSD(T)": 9.06}, {"member": "e⁻ + AlMe(CF3) → AlMe⁺ + CF3 + 2 e⁻", "ωB97M-V": 9.54, "PBE0-D3(BJ)": 9.51, "r²SCAN-D4": 9.52, "B2GP-PLYP-D3(BJ)": 9.52, "CCSD(T)": 9.68}, {"member": "e⁻ + AlMe2(CF3) → AlMe2⁺ + CF3 + 2 e⁻", "ωB97M-V": 9.7, "PBE0-D3(BJ)": 9.51, "r²SCAN-D4": 9.52, "B2GP-PLYP-D3(BJ)": 9.59, "CCSD(T)": 9.77}], "agreement": {"margin": 0.05, "all methods": {"on_each_member's_sign": {"agree": 3, "disagree": 0}, "on_each_pair's_order": {"agree": 2, "disagree": 0, "too_close_to_tell": 1}}, "PBE0-D3(BJ) against ωB97M-V": {"on_each_member's_sign": {"agree": 3, "disagree": 0}, "on_each_pair's_order": {"agree": 2, "disagree": 0, "too_close_to_tell": 1}, "mean_difference": -0.05, "mean_absolute_difference_as_percent_of_the_mean_size": 1.0, "mean_absolute_difference_in_changes_between_members_as_percent_of_their_mean_size": 31.3}, "r²SCAN-D4 against ωB97M-V": {"on_each_member's_sign": {"agree": 3, "disagree": 0}, "on_each_pair's_order": {"agree": 2, "disagree": 0, "too_close_to_tell": 1}, "mean_difference": -0.0467, "mean_absolute_difference_as_percent_of_the_mean_size": 0.9, "mean_absolute_difference_in_changes_between_members_as_percent_of_their_mean_size": 28.9}, "B2GP-PLYP-D3(BJ) against ωB97M-V": {"on_each_member's_sign": {"agree": 3, "disagree": 0}, "on_each_pair's_order": {"agree": 3, "disagree": 0}, "mean_difference": -0.04, "mean_absolute_difference_as_percent_of_the_mean_size": 0.5, "mean_absolute_difference_in_changes_between_members_as_percent_of_their_mean_size": 14.5}, "CCSD(T) against ωB97M-V": {"on_each_member's_sign": {"agree": 3, "disagree": 0}, "on_each_pair's_order": {"agree": 3, "disagree": 0}, "mean_difference": 0.133, "mean_absolute_difference_as_percent_of_the_mean_size": 1.4, "mean_absolute_difference_in_changes_between_members_as_percent_of_their_mean_size": 14.5}}}, {"quantity": "the threshold at 0 K of dissociative attachment, with the electron on what remains, in eV", "methods_and_checks": ["A threshold is the least energy that an electron has to bring for the parts at rest, with no barrier or resonance calculated, and a negative one means that the step gives out energy. Single points in PySCF, in a triple-zeta basis with diffuse functions (quadruple zeta for CCSD(T)), on ωB97X-D3(BJ) structures, with a shared spin–orbit shift and, unless the value is vertical, zero-point energy. A member may never have been made. Each ion has the lowest form that any start reached. Other isomers weren't searched for, and may lie lower. Thresholds of attachment aren't checked against measurements."], "members": [{"member": "e⁻ + Al(CF3) → Al⁻ + CF3", "ωB97M-V": 2.89, "PBE0-D3(BJ)": 2.35, "r²SCAN-D4": 2.19, "B2GP-PLYP-D3(BJ)": 2.7, "CCSD(T)": 2.66}, {"member": "e⁻ + AlMe2(CF3) → AlMe2⁻ + CF3", "ωB97M-V": 2.78, "PBE0-D3(BJ)": 2.54, "r²SCAN-D4": 2.54, "B2GP-PLYP-D3(BJ)": 2.68, "CCSD(T)": 2.61}], "agreement": {"margin": 0.05, "all methods": {"on_each_member's_sign": {"agree": 2, "disagree": 0}, "on_each_pair's_order": {"agree": 0, "disagree": 1}}, "PBE0-D3(BJ) against ωB97M-V": {"on_each_member's_sign": {"agree": 2, "disagree": 0}, "on_each_pair's_order": {"agree": 0, "disagree": 1}, "mean_difference": -0.39, "mean_absolute_difference_as_percent_of_the_mean_size": 13.8, "mean_absolute_difference_in_changes_between_members_as_percent_of_their_mean_size": 272.7}, "r²SCAN-D4 against ωB97M-V": {"on_each_member's_sign": {"agree": 2, "disagree": 0}, "on_each_pair's_order": {"agree": 0, "disagree": 1}, "mean_difference": -0.47, "mean_absolute_difference_as_percent_of_the_mean_size": 16.6, "mean_absolute_difference_in_changes_between_members_as_percent_of_their_mean_size": 418.2}, "B2GP-PLYP-D3(BJ) against ωB97M-V": {"on_each_member's_sign": {"agree": 2, "disagree": 0}, "on_each_pair's_order": {"agree": 0, "disagree": 0, "too_close_to_tell": 1}, "mean_difference": -0.145, "mean_absolute_difference_as_percent_of_the_mean_size": 5.1, "mean_absolute_difference_in_changes_between_members_as_percent_of_their_mean_size": 81.8}, "CCSD(T) against ωB97M-V": {"on_each_member's_sign": {"agree": 2, "disagree": 0}, "on_each_pair's_order": {"agree": 0, "disagree": 0, "too_close_to_tell": 1}, "mean_difference": -0.2, "mean_absolute_difference_as_percent_of_the_mean_size": 7.1, "mean_absolute_difference_in_changes_between_members_as_percent_of_their_mean_size": 54.5}}}]}